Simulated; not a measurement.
{"material": "amorphous Zr₈₃Hf₁₇ oxide", "family": "amorphous high-κ oxides", "design": {"base": "Zr", "second": "Hf", "second_percent": 17, "third": null, "third_percent": 0, "fourth": null, "fourth_percent": 0, "nitrogen": 0}, "nominal_atomic_percent": {"Hf": 5.67, "O": 66.67, "Zr": 27.67}, "method": "One cell of this glass, which learned potentials quenched from the melt and DFT then relaxed. One cell's values scatter about the glass's. Springs kept the hot anions from pairing. So fast a quench leaves more disorder than a real glass has, and the composition may really crystallise or unmix. VASP then calculated the cells in r²SCAN+rVV10 at one k-point, without spin. A cell counts as relaxed if no force is over 0.15 eV/Å. A learned potential proposes how the ions follow a strain or a field, and directions in which it slides are pinned. That can leave one cell's modulus a fifth too high. The moduli are Voigt's averages, an upper bound. Neighbours are counted within 1.32 times the cation's usual distance to its three nearest anions, and their means are over the cations. The mean bond length averages each kind of bond's median. The formation energy is from the elements' crystals and molecules, whose runs had their own cutoff and k-meshes, with no correction. The electrons' responses are plain r²SCAN's. The spectrum is of independent electrons on a finer mesh, with the empty bands raised by HSE06's shift. Tauc's line is fitted where α is 30,000 to 200,000 per cm, and no gap is given where it ends well below the cells' lowest transitions. The index is at 633 nm, from ε∞ in a finite field, with that spectrum's dispersion.", "check_against_measurements": {"summary": "Against measurements on dense films and bulk glasses of oxides and oxynitrides, this method's mean error, and its root-mean-square error in a change, were: density 1% low and 5% (45 cases); Young's modulus 18% low and 21% (29 cases); index 1% high and 3% (34 cases); dielectric constant κ 3% low and 37% (76 cases); Tauc gap 13% low and 23% (31 cases, and 1 with no value). Over amorphous materials of all sorts, they were 1% high and 2% for 50 bond lengths, and 1% high and 13% for 53 coordination numbers. No formation energy or thermal conductivity was compared.", "properties": {"density": {"bar": "met", "least_change_taken_as_resolved": "12%"}, "Young's modulus": {"bar": "missed, with an error in a change of 21% (23% among films), against a bar of 11% and 64% for predicting no change", "least_change_taken_as_resolved": "26%"}, "refractive index": {"bar": "missed, with an error in a change of 4.1% among films, against a bar of 3.5% and 19% for predicting no change", "least_change_taken_as_resolved": "7%"}, "dielectric constant κ": {"bar": "missed, with an error in a change of 37% (45% among films), against a bar of 15% and 90% for predicting no change", "least_change_taken_as_resolved": "57%"}, "Tauc gap": {"bar": "missed, with an error in a change of 23%, against a bar of 9% and 39% for predicting no change", "least_change_taken_as_resolved": "26%"}, "mean bond length": {"bar": "missed, with an error in a change of 2.7% among films, against a bar of 2% and 22% for predicting no change", "least_change_taken_as_resolved": "4%"}, "mean coordination number": {"bar": "missed, with an error in a change of 13% (15% among films), against a bar of 10% and 69% for predicting no change", "least_change_taken_as_resolved": "17%"}}}, "known_limit": "In the comparison with measurements, five of nine films with much La or Zr had a calculated κ of 1.6 to 1.8 times the measured one, though two of LaLuO₃ had a third too little. So a rise in κ that comes from adding either may not be real.", "atoms_in_the_cell": {"Hf": 6, "O": 68, "Zr": 28}, "density_g_per_cm3": 6.098, "youngs_modulus_gpa": 148.832, "mean_coordination": 6.559, "mean_bond_length_angstrom": 2.123, "formation_energy_ev_per_atom": -3.681, "static_dielectric_constant": 20.385, "refractive_index": 2.156, "tauc_gap_ev": 5.326, "bulk_modulus_gpa": 129.489, "shear_modulus_gpa": 56.874, "electronic_dielectric_constant": 4.494, "hse06_gap_between_levels_at_gamma_ev": 5.313, "failures": [], "structure_from_the_learned_potential": {"cubic_cell_side_angstrom": 10.914, "positions_angstrom": {"Hf": [[5.697, 5.099, 10.465], [6.655, 1.415, 5.846], [6.545, 3.426, 3.412], [3.78, 2.635, 0.572], [5.679, 2.126, 8.974], [4.35, 5.69, 7.578]], "O": [[9.242, 0.252, 1.341], [4.98, 1.404, 7.139], [10.27, 4.697, 3.06], [9.17, 8.504, 7.723], [3.201, 0.904, 1.603], [2.663, 1.772, 4.239], [3.903, 7.087, 3.426], [5.749, 3.072, 10.77], [8.286, 5.725, 7.881], [8.567, 8.324, 10.528], [5.075, 4.121, 8.636], [3.42, 6.848, 9.413], [0.591, 10.302, 2.896], [0.228, 9.066, 0.578], [1.414, 0.7, 10.785], [5.182, 2.495, 4.778], [8.322, 7.74, 5.346], [9.331, 2.823, 10.313], [2.4, 3.457, 2.041], [0.327, 10.39, 5.68], [6.079, 5.923, 6.332], [10.737, 7.975, 3.872], [0.726, 7.159, 9.293], [2.83, 9.59, 6.013], [7.356, 10.381, 5.968], [0.026, 4.755, 0.062], [3.949, 4.749, 0.496], [5.774, 8.404, 5.25], [1.828, 5.118, 3.971], [7.353, 2.498, 7.663], [0.331, 1.534, 8.716], [6.131, 8.961, 8.092], [5.949, 6.591, 8.975], [7.537, 5.36, 0.467], [9.408, 10.62, 9.601], [3.59, 9.627, 8.565], [3.922, 1.399, 9.756], [5.103, 4.855, 3.227], [2.088, 6.464, 1.157], [7.647, 3.124, 5.169], [6.155, 9.17, 0.119], [10.16, 5.312, 5.698], [2.159, 5.618, 7.785], [9.152, 6.854, 2.008], [9.361, 0.624, 6.913], [4.011, 7.579, 6.983], [5.167, 10.877, 4.99], [5.315, 6.925, 0.632], [5.152, 2.409, 2.199], [9.019, 10.191, 3.963], [6.382, 7.761, 2.897], [2.265, 1.274, 7.1], [3.378, 9.077, 0.404], [1.301, 7.464, 6.006], [2.963, 9.554, 3.067], [2.143, 3.494, 10.174], [7.525, 5.403, 3.91], [3.617, 4.555, 6.038], [10.498, 1.91, 4.413], [7.192, 1.086, 3.735], [10.742, 2.519, 1.783], [7.946, 9.238, 1.944], [1.004, 9.638, 8.5], [9.93, 3.071, 7.344], [7.119, 0.884, 9.718], [8.139, 3.051, 2.201], [5.463, 10.216, 2.533], [1.292, 3.285, 5.769]], "Zr": [[7.362, 7.38, 7.329], [7.356, 7.417, 1.034], [0.413, 2.567, 10.655], [9.344, 4.49, 1.247], [5.74, 6.472, 4.373], [3.425, 2.544, 5.93], [4.882, 8.346, 9.681], [9.335, 9.685, 6.021], [4.756, 9.567, 6.565], [4.353, 0.932, 3.286], [0.956, 3.228, 3.46], [6.893, 9.718, 3.933], [3.186, 5.39, 2.423], [1.513, 9.165, 4.583], [1.854, 5.64, 10.307], [0.264, 1.559, 6.446], [9.385, 6.345, 4.062], [1.36, 5.361, 5.962], [1.895, 10.224, 1.302], [9.152, 1.36, 2.969], [7.896, 10.34, 0.023], [10.331, 8.712, 9.523], [9.97, 9.075, 2.273], [2.218, 0.372, 8.91], [4.479, 8.517, 2.021], [8.568, 4.229, 6.651], [2.143, 7.982, 7.839], [8.995, 1.566, 8.754]]}}, "structure_relaxed_by_dft": {"cubic_cell_side_angstrom": 10.867, "positions_angstrom": {"Hf": [[5.655, 5.08, 10.417], [6.661, 1.402, 5.823], [6.527, 3.409, 3.397], [3.765, 2.611, 0.568], [5.645, 2.112, 8.929], [4.34, 5.663, 7.529]], "O": [[9.23, 0.229, 1.328], [4.969, 1.329, 7.109], [10.208, 4.665, 3.02], [9.136, 8.469, 7.687], [3.184, 0.903, 1.59], [2.663, 1.748, 4.232], [3.873, 7.062, 3.434], [5.727, 3.063, 10.722], [8.279, 5.721, 7.917], [8.518, 8.285, 10.472], [5.02, 4.088, 8.59], [3.409, 6.825, 9.364], [0.589, 10.271, 2.894], [0.232, 9.009, 0.573], [1.395, 0.678, 10.728], [5.178, 2.489, 4.776], [8.274, 7.713, 5.314], [9.259, 2.822, 10.297], [2.395, 3.441, 2.038], [0.326, 10.363, 5.685], [6.1, 5.862, 6.32], [10.689, 7.949, 3.879], [0.731, 7.121, 9.247], [2.83, 9.568, 6.005], [7.301, 10.309, 5.958], [0.047, 4.715, 0.043], [3.886, 4.728, 0.455], [5.737, 8.362, 5.228], [1.789, 5.127, 3.939], [7.298, 2.53, 7.632], [0.291, 1.524, 8.684], [6.116, 8.938, 8.089], [5.924, 6.559, 8.936], [7.495, 5.329, 0.452], [9.358, 10.576, 9.556], [3.573, 9.593, 8.532], [3.914, 1.365, 9.723], [5.087, 4.84, 3.179], [2.08, 6.455, 1.141], [7.658, 3.096, 5.136], [6.118, 9.102, 0.157], [10.111, 5.299, 5.677], [2.164, 5.56, 7.767], [9.12, 6.842, 1.994], [9.261, 0.655, 6.85], [4.021, 7.55, 6.954], [5.159, 10.832, 4.951], [5.268, 6.868, 0.641], [5.136, 2.405, 2.187], [8.981, 10.154, 3.948], [6.342, 7.717, 2.88], [2.242, 1.307, 7.084], [3.37, 9.051, 0.39], [1.313, 7.444, 5.986], [2.965, 9.522, 3.059], [2.141, 3.422, 10.105], [7.489, 5.371, 3.897], [3.614, 4.569, 5.961], [10.458, 1.903, 4.396], [7.157, 1.077, 3.719], [10.701, 2.483, 1.779], [7.908, 9.202, 1.939], [0.992, 9.601, 8.451], [9.876, 3.082, 7.316], [7.079, 0.878, 9.668], [8.102, 3.02, 2.18], [5.445, 10.175, 2.496], [1.29, 3.283, 5.726]], "Zr": [[7.338, 7.353, 7.344], [7.321, 7.378, 1.028], [0.404, 2.537, 10.607], [9.282, 4.443, 1.193], [5.709, 6.436, 4.372], [3.418, 2.54, 5.904], [4.844, 8.319, 9.653], [9.291, 9.641, 5.989], [4.761, 9.561, 6.555], [4.35, 0.92, 3.269], [0.938, 3.237, 3.439], [6.858, 9.659, 3.912], [3.169, 5.38, 2.411], [1.519, 9.138, 4.575], [1.862, 5.584, 10.246], [0.245, 1.573, 6.412], [9.351, 6.315, 4.035], [1.351, 5.351, 5.937], [1.887, 10.183, 1.302], [9.128, 1.339, 2.956], [7.85, 10.299, 0.028], [10.295, 8.669, 9.479], [9.928, 9.028, 2.257], [2.216, 0.371, 8.866], [4.462, 8.473, 2.011], [8.5, 4.239, 6.639], [2.148, 7.954, 7.815], [8.944, 1.568, 8.711]]}}, "run_times": ["melt and quench on the learned potential PET-MAD-S 1.6 (with VASP's single points, to correct its pressure), 6 runs (99 to 102 atoms): 4,863 to 7,827 s each on 4 vCPUs (AMD EPYC).", "r²SCAN+rVV10 relaxation in VASP, 6 runs (99 to 102 atoms): 268 to 1,756 s each on 16 vCPUs (AMD EPYC, Intel Xeon).", "r²SCAN response to a field in VASP, 4 runs (99 to 102 atoms): 1,008 to 2,651 s each on 16 vCPUs (AMD EPYC, Intel Xeon).", "r²SCAN+rVV10 force constants in VASP, 4 runs (99 to 102 atoms): 640 to 883 s each on 16 vCPUs (AMD EPYC).", "r²SCAN+rVV10 elastic constants in VASP, 6 runs (99 to 102 atoms): 757 to 1,436 s each on 16 vCPUs (AMD EPYC, Intel Xeon).", "HSE06 levels in VASP, 4 runs (99 to 102 atoms): 168 to 373 s each on 16 vCPUs (AMD EPYC, Intel Xeon).", "r²SCAN optical spectrum in VASP, 4 runs (99 to 102 atoms): 708 to 1,038 s each on 16 vCPUs (AMD EPYC)."]}